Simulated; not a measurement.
{"molecule": "Al(OiPr)2", "what": "The cross section and rate for the ionisation of diisopropoxoaluminium by electrons, with its polarisability, in the gas", "formula": "C6H14AlO2", "ligands": {"OiPr": "isopropoxo"}, "about": "Each species is calculated as one molecule in vacuum, in its lowest form found. Molecules are chosen to fill series, and some have never been made.", "series": ["The ions of M(OiPr)2, in the gas", "The ions of Al(OiPr)X, in the gas", "The ions of AlX2, in the gas", "The ions of AlH₂₋ₙ(OiPr)ₙ, in the gas", "The ions of AlMe₂₋ₙ(OiPr)ₙ, in the gas", "The ions of AlCl₂₋ₙ(OiPr)ₙ, in the gas", "The ions of Al(OiPr)ₙ, in the gas"], "method": {"structure": "The lowest form found of the neutral, a doublet, from starts that the learned potential OrbMol-v2 proposed. It was relaxed in ωB97X-D3(BJ), in PySCF.", "cross_section": "The binary-encounter-Bethe (BEB) model of Kim and Rudd (Phys. Rev. A 50, 3954), a formula with no fitted constant, on the binding and kinetic energies of Hartree–Fock orbitals from PySCF 2.15.1. Those are in def2-TZVP. The level with the largest share (96%) of the orbital that ωB97X-D3(BJ)'s ion lacks is moved to ωB97M-V's vertical ionisation energy, as is any that lies above that, and the others keep Hartree–Fock's energies, which are often too deep. The rates depend strongly on those levels, so they're rougher than the peak. It's the total over all the ions that a collision gives, but leaves out excitation followed by autoionisation. Orbitals of like energies are listed together. Atoms beyond Ne have that basis uncontracted, and SBKJC core potentials, after Huo and Kim (Chem. Phys. Lett. 319, 576). Ionisation from those cores is left out.", "on_G₀W₀'s_levels": "The same sum, on ωB97X-D3(BJ)'s orbitals in that basis, with their binding energies from PySCF's G₀W₀ (density-fitted, by analytic continuation), and with no level moved. Each estimates a band of the photoelectron spectrum, without spin–orbit coupling, though beyond about 20 eV a real band often breaks up into satellites. Levels that DFT puts deeper than 40 eV only keep DFT's energies, and are marked so. A level's make-up is Löwdin's, in the free atoms' orbitals. Each spin has levels of its own, which only roughly stand for the ion's multiplets.", "dipole_and_polarisability": "ωB97M-V without its VV10 term, in PySCF, with all electrons in x2c-TZVPPall and diffuse functions. The polarisability is the electronic part alone, from the dipole in small static fields."}, "checks_against_measurements": ["On 13 measured peak cross sections of main-group molecules (etchants, CO2 and halides of Si, Ga, Ge and Sn), BEB on Hartree–Fock's levels is off by a mean of 1.54 Å² (20.6%), and it misses the limits that were set beforehand (20% in values, 50% in their differences, and 85% of those with the right sign). Its mean signed error is -9.8%, and its largest is 3.71 Å². Its differences between related molecules are 38% off, and 10 of the 11 that are clearly not zero have the right sign. On those 13, BEB on G₀W₀'s levels is off by 22.7%, and misses the limits too. On 7 more (alcohols, oxides of nitrogen and C2H2), which are too few to judge, the two are off by 12.5% and 20.6%, or 16.1% and 19.5% with a rough value for SiMe4.", "The rates, and the cross sections away from the peak, aren't checked.", "On 240 measured photoelectron bands up to 20 eV, of 50 small closed-shell molecules with no metal (matched in order), G₀W₀ is off by a mean of 0.24 eV (1.6%) and at most 1.0 eV, which passes the limit of 3% that was set beforehand. On 58 measured first bands of closed shells, many with heavy atoms, G₀W₀ is off by a mean of 0.15 eV (1.3%) and at most 0.5 eV, which passes the limit of 3% that was set beforehand. Radicals' aren't checked.", "On 16 measured polarisabilities (of hydrides, halides, three metallocenes and OsO4), ωB97M-V is off by a mean of 0.31 Å³ (3.6%), which passes the limit of 6% that was set beforehand, as do its trends. It had no case like this one, so this counts as unchecked."], "vertical_ionisation_energy_eV": {"ωB97M-V": 7.7, "PBE0-D3(BJ)": 7.87, "r²SCAN-D4": 7.85, "B2GP-PLYP-D3(BJ)": 7.76, "CCSD(T)": 7.79}, "Hartree–Fock_orbitals_[binding_eV,kinetic_eV,electrons]": [[8.6, 17.2, 1, "moved to the ionisation energy"], [11.5, 52.8, 2], [11.8, 46.9, 5], [12.2, 41.5, 1], [13.7, 34.9, 6], [14.4, 37.4, 4], [14.5, 30.1, 1], [14.6, 27.1, 3], [14.9, 34.0, 2], [16.1, 35.2, 4], [16.5, 32.7, 2], [16.9, 36.2, 2], [17.5, 32.2, 2], [18.4, 35.3, 2], [21.5, 39.4, 4], [25.3, 35.1, 4], [28.0, 40.4, 4], [35.8, 68.1, 4], [305.7, 436.0, 12], [558.4, 794.4, 4]], "BEB_cross_section_Å²": {"8 eV": 0.0512, "10 eV": 0.409, "12 eV": 0.782, "15 eV": 2.33, "20 eV": 6.78, "30 eV": 13.7, "50 eV": 19.7, "70 eV": 21.2, "100 eV": 20.8, "200 eV": 16.8, "500 eV": 9.92, "1000 eV": 6.04}, "its_peak": {"eV": 78, "Å²": 21.2}, "BEB_rate_coefficient_for_Maxwellian_electrons_m³_per_s": {"kT = 2 eV": {"value": 5.7e-16, "with_the_methods'_highest_and_lowest_ionisation_energies": [5.3e-16, 5.7e-16]}, "kT = 3 eV": {"value": 4e-15, "with_the_methods'_highest_and_lowest_ionisation_energies": [3.8e-15, 4e-15]}, "kT = 5 eV": {"value": 2.5e-14, "with_the_methods'_highest_and_lowest_ionisation_energies": [2.5e-14, 2.5e-14]}, "kT = 10 eV": {"value": 1.4e-13, "with_the_methods'_highest_and_lowest_ionisation_energies": [1.4e-13, 1.4e-13]}}, "on_G₀W₀'s_levels": {"G₀W₀_levels_[binding_eV,kinetic_eV,electrons,make-up]": [[8.2, 20.8, 1, "46% Al 3s, 32% Al 3p"], [10.2, 56.8, 2, "69% O 2p, 23% C 2p"], [10.7, 50.6, 5, "54% O 2p, 24% C 2p"], [11.1, 45.0, 1, "42% O 2p, 24% C 2p"], [12.8, 34.7, 6, "51% C 2p, 33% H 1s"], [13.2, 37.7, 2, "40% C 2p, 30% O 2p"], [13.5, 38.2, 2, "47% C 2p, 28% H 1s"], [13.8, 27.6, 4, "59% C 2p, 37% H 1s"], [13.9, 33.7, 2, "47% C 2p, 29% H 1s"], [14.8, 33.7, 4, "60% C 2p"], [15.5, 33.6, 4, "57% C 2p"], [16.1, 32.7, 2, "52% C 2p, 21% O 2p"], [16.8, 34.9, 2, "44% C 2p, 32% O 2p"], [19.3, 41.4, 2, "27% H 1s, 27% C 2s"], [19.5, 39.9, 2, "25% C 2s, 24% H 1s"], [22.4, 35.9, 4, "48% C 2s, 32% H 1s"], [24.4, 42.2, 4, "51% C 2s, 22% H 1s"], [30.2, 67.8, 4, "62% O 2s"], [279.7, 435.5, 12, "99% C 1s", "DFT's"], [522.2, 793.8, 4, "100% O 1s", "DFT's"]], "BEB_cross_section_Å²": {"10 eV": 0.253, "12 eV": 0.986, "15 eV": 3.21, "20 eV": 8.54, "30 eV": 16.3, "50 eV": 22.7, "70 eV": 24.1, "100 eV": 23.5, "200 eV": 18.7, "500 eV": 11.0, "1000 eV": 6.66}, "its_peak": {"eV": 74, "Å²": 24.1}, "BEB_rate_coefficient_for_Maxwellian_electrons_m³_per_s": {"kT = 2 eV": 6.1e-16, "kT = 3 eV": 4.7e-15, "kT = 5 eV": 3.1e-14, "kT = 10 eV": 1.6e-13}, "agreement": "Its first level, at 8.19 eV, is 6% above ωB97M-V's vertical ionisation energy. Its peak is 13% above that on Hartree–Fock's levels, and its rate at kT = 3 eV is 20% above theirs."}, "in_ωB97M-V": {"dipole_moment_D": 1.18, "mean_polarisability_Å³": 17.4}, "atoms_in_ωB97X-D3(BJ)_Å": "Al 0.000 0.000 0.000; C 3.243 -0.248 -2.122; C 2.382 -1.116 -1.212; C 3.216 -2.086 -0.381; O 1.641 -0.277 -0.340; H 3.830 -0.867 -2.820; H 2.614 0.438 -2.710; H 3.940 0.356 -1.518; H 1.685 -1.703 -1.842; H 3.911 -1.526 0.266; H 2.568 -2.702 0.262; H 3.803 -2.757 -1.029; C 1.258 1.183 2.924; C 0.376 2.009 1.992; C 1.190 2.972 1.133; O -0.410 1.155 1.168; H 1.817 1.832 3.616; H 0.643 0.491 3.519; H 1.983 0.596 2.337; H -0.336 2.594 2.603; H 1.916 2.412 0.520; H 1.747 3.687 1.761; H 0.528 3.542 0.463", "run_times": ["ωB97X-D3(BJ) relaxations of a neutral species, with its vibrations, and its single points in four functionals and with spin–orbit coupling, and its ions at that structure, its Hartree–Fock orbitals and its dipole in small fields, in PySCF (23 atoms): 1,711 s on 8 vCPUs (AMD EPYC).", "ωB97X-D3(BJ) single points of a neutral and its cation, with the neutral's Hartree–Fock orbitals and G0W0 levels, in PySCF (23 atoms): 290 s on 8 vCPUs (Intel Xeon)."]}